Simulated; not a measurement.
{"formula": "ZnS", "space_group": "P6_3mc", "property": "point defect", "of": {"defect": "In on Zn's site", "site": ["Zn", "2b", "1/3", "2/3", 0.1668]}, "method": {"name": "r²SCAN supercell at one k-point, searched from several starting structures in PBEsol, corrected for its size, and set against HSE06's band edges, with the energies of the states that are stable or nearly so from a larger supercell of 192 atoms", "program": "VASP 6.6.1, with our DFT code for the band edges and the permittivity, and pydefect 0.10.1 for the correction", "known_error": "Twenty donors' levels were 0.15 eV from measured ones on average, but the seven deeper than 0.1 eV were 0.4 off and the worst 1.4; formation energies were 0.5 eV off for Schottky and Frenkel pairs, nearly all in halides, and a like calculation of neutral oxygen vacancies was 0.8 eV off; those tests had no larger supercell."}, "notes": ["Only the nearest neighbours are listed, so longer bonds may be left out. An element's sites are numbered in the order in which the structure lists them. HSE06 often makes so wide a gap too narrow, by a few tenths of an eV or, in the widest, by over 2 eV, so levels may lie further from one edge or both than is given, and one just inside the true gap may be missed. The edges' error also passes into the formation energies of charged states, and of those with a shallow or localised carrier.", "The remaining notes are on the crystal's structure and ground state.", "The gap in r²SCAN is typically 20 to 30% too narrow, by our tests."], "caution": "Some of these results are doubtful; see the notes after them.", "values": {"host_band_gap_eV": 3.39, "stable_charges": [1, 0], "further_charges_may_be_stable": true, "transition_levels": [{"charges": "+1/0", "above_valence_band_eV": null, "below_conduction_band_eV": null}], "formation_energy_with_fermi_level_at_valence_band_top_eV": {"+1": -1.54, "0": null, "-1": 4.64}, "formation_energy_with_fermi_level_in_mid_gap_eV": 0.16, "growth_for_these_energies": {"favours_the_defect": "most", "chemical_potentials_from_elements_at_0_K_eV": {"In": 0.0, "Zn": -0.56}, "in_equilibrium_with": ["solid InS from the Materials Project"]}, "unpaired_electrons": {"+1": 0, "0": 1}}, "structure": {"cell": {"a": 3.81, "c": 18.689}, "sites": [["Zn", "2a", 0, 0, 0], ["Zn", "2b", "1/3", "2/3", 0.1668], ["Zn", "2b", "1/3", "2/3", 0.8332], ["S", "2a", 0, 0, 0.1251], ["S", "2b", "1/3", "2/3", 0.2916], ["S", "2b", "1/3", "2/3", 0.9581]], "relaxed_in": "r²SCAN", "starting_structure": "a calculated one from the Materials Project"}, "ground_state": {"method": "r²SCAN", "program": "our DFT code", "energy_above_hull_meV_per_atom": 0, "magnetic_order": "none"}, "notes_on_the_results": {"notes": ["Charges from +1 to −1 were calculated, in a supercell of 84 atoms whose images lie 10.1 Å apart. There, at one mean-value k-point, away from Γ, VASP relaxed 40 defect structures with PBEsol, and then, with r²SCAN, the best at each charge that the defect held. A relaxation stops, often at its first step in the second functional, once it is predicted to gain under 4 meV more in the first or 8 meV in the second, and that gain is counted. One that runs out of steps may have up to 50 meV left. The size correction (after Kumagai and Oba) uses a static permittivity of 8.4 to 8.6 by axis. Each of three sites of Zn had its own search through the charges. The numbers here are for the site Zn2, on which the defect costs least in r²SCAN, to within 0.05 eV, at a charge of 0.", "Aligned by the mean electrostatic potential, HSE06's valence-band top lies 0.46 eV below r²SCAN's, and its conduction-band bottom 0.20 eV above r²SCAN's, whose gap is 2.73 eV with the supercell's settings. Unless it is said below, a deep level stays put while those edges move, so its depth changes by that edge's shift.", "With r²SCAN, VASP also relaxed the states that are stable or nearly so in a larger supercell, of 192 atoms whose images lie 15.2 Å apart, and corrected them likewise. That changed their energies by −0.03 eV at +1, −0.01 eV at 0 with the electron trapped and +0.03 eV at −1. The results include those changes, while the structures, the relaxation that follows a capture and any other state's energy are the first cell's. Counting from the valence-band top, the first cell alone gave (+1/0) at 2.73 eV. Not all of that is settled.", "It isn't known whether the defect can turn negative.", "At a charge of +1, it has 4 S at 2.46 Å, where Zn had 4 S at 2.33 Å. At a charge of 0 the defect has the localised electron. 40% of its orbital is on one In, with 49% in all on four S nearby. The In's 4 bonds to S, of 2.46 Å, lengthen by 0.17 Å.", "At a charge of −1 it or the atoms near it can rearrange, but the best such structure that was found misses being stable by 0.04 eV where it comes nearest: it has 4 S at 2.71 to 2.94 Å and 1 Zn at 3.19 Å, where Zn had 4 S at 2.33 Å, and lies 0.6 Å off the site, and one S atom has moved 1.1 Å away from the defect's site.", "The following capture's numbers are only for information, and aren't settled, since the energy of one of its two charges isn't. At a charge of 0 the defect can capture a hole from the valence-band top, which frees 2.75 eV. The atoms then move, by 2.6 amu^½ Å in mass-weighted distance, and give 0.77 eV to phonons, so the emission peaks at 1.97 eV. Of that relaxation, 0.09 eV is the correction for the cell's size, mostly for the ions' polarisation beyond it. The motion and its forces are only those within the cell. By the forces that set off that motion, the phonons' mean energy is 33 meV, and so the Huang–Rhys factor is 23. That makes the band 0.38 eV wide at half its height in the cold, and 0.50 eV at 300 K. The two states' parabolas cross 1.3 eV up, which is the classical barrier to capture without light. Any error in HSE06's gap passes into these energies.", "The levels on the other sites are only for information, and are from r²SCAN's energies in the first supercell, counted from HSE06's valence-band top. On Zn1 it costs 0.01 eV more in mid-gap, and has (+1/0) at 2.75 eV. On Zn3 it costs 0.01 eV more in mid-gap, and has (+1/0) at 2.76 eV; (0/−1) unsettled at 3.34 eV.", "At a charge of 0 the electron is loosely trapped. In our tests such ones came out up to 1.1 eV deeper than in HSE06, so that charge's energy and levels aren't settled.", "These numbers aren't settled, and are only for information. With the Fermi level at the valence-band top, the formation energy came out at 1.21 eV at a charge of 0. A localised carrier's energy is from an orbital of the distorted cell without it, and moves with its band edge from r²SCAN to HSE06. Counted from the valence-band top, the runs put the level (+1/0) at 2.75 eV.", "With the Fermi level less than 1.54 eV above the valence-band top its energy is below zero, so it would form until it had pushed the Fermi level back.", "Another form of this crystal is 1 meV per atom lower, so this one may be unstable to a distortion that this supercell can't hold."]}, "run_times": {"this_property": ["Our DFT code, r²SCAN single point (12 atoms, 72 k-points): 22 s on 4 vCPUs (Intel Xeon).", "Our DFT code, HSE06 single point (12 atoms, 72 k-points): 31 s on 16 vCPUs (AMD EPYC).", "Our DFT code, r²SCAN single point with band energies (12 atoms, 128 k-points, bands at 4 k-points): 31 s on 4 vCPUs (Intel Xeon).", "Our DFT code, r²SCAN DFPT Γ-point phonons, permittivity and Born charges with their ground state (12 atoms, 98 k-points, further k-points of its own for the field's response): 44 s on 16 vCPUs (AMD EPYC).", "pydefect, finite-size charge corrections, 55 runs: 2 to 7 s each on 4 vCPUs, summing to 2.3 min.", "Its runs, timed or not, include those on the perfect crystal, and any on an element, but not those behind its hull of competing phases."]}}